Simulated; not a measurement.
{"formula": "HgCdS2", "space_group": "P3m1", "property": "quasiparticle band gap", "method": {"name": "G₀W₀ from r²SCAN, without phonons or spin–orbit coupling, but for the values that name the coupling", "program": "dft", "known_error": "In our tests on 16 semiconductors with heavy atoms, none an oxide, G₀W₀ from r²SCAN missed the measured band gap by 0.2 eV on average without spin–orbit coupling, and by 0.13 with it."}, "notes": ["For the gap with spin–orbit coupling, each band edge is moved as the coupling moves it in r²SCAN.", "The DFT code gives the quasiparticle levels, and our own scripts extrapolate them in plane waves and k-points and interpolate them onto a denser mesh of k-points."], "structure": {"cell": {"a": 4.159, "c": 6.765}, "sites": [["Hg", "1a", 0, 0, 0], ["Cd", "1b", "1/3", "2/3", 0.497], ["S", "1a", 0, 0, 0.378], ["S", "1b", "1/3", "2/3", 0.8727]], "relaxed_in": "r²SCAN+rVV10", "starting_structure": "a calculated one, made by putting other elements into a structure from the Materials Project or the Crystallography Open Database and relaxing it with the learned potential PET-OMat"}, "values": {"band_gap_eV": 1.22, "gap_type": "direct", "valence_top_at": "Γ", "conduction_bottom_at": "Γ", "least_direct_gap_eV": 1.22, "numerical_error_eV": 0.07, "quasiparticle_weight_at_valence_top": 0.74, "quasiparticle_weight_at_conduction_bottom": 0.78, "gap_between_the_same_states_in_r²SCAN_eV": 0.6, "gap_between_the_same_states_with_bare_exchange_eV": 6.1, "band_gap_with_spin_orbit_eV": 1.19, "least_direct_gap_with_spin_orbit_eV": 1.19}, "ground_state": {"method": "r²SCAN+rVV10", "program": "dft", "energy_above_hull_meV_per_atom": 25, "band_gap_eV": 0.55, "band_gap_with_spin_orbit_eV": 0.52, "magnetic_order": "none"}, "notes_on_the_results": {"notes": ["G₀W₀ starts from r²SCAN without rVV10, whose gap on this structure is 0.60 eV.", "On 384 k-points, with the screening and the empty bands cut off at 100 eV, G₀W₀'s gap is an unconverged 1.00 eV. Extrapolating the mesh, from 144 and 384 points, changes that by +0.05 eV. Extrapolating the basis, by runs with harder PAW files and cutoffs of up to 400 eV on a coarser mesh, and by a remainder that is fitted to higher cutoffs in small cells, changes it by +0.17 eV. The numerical error is about ±0.07 eV, mostly from the basis."]}, "run_times": {"this_property": ["G₀W₀@r²SCAN quasiparticle energies with their ground state, 5 runs (4 atoms): from 6 s (2×2×2 k-mesh, 256 bands, 100 eV screening cutoff) to 68 s (144 k-points, 256 bands, 100 eV screening cutoff) on 4 vCPUs (Intel Xeon), summing to 2.4 min.", "G₀W₀@r²SCAN quasiparticle energies with their ground state, 2 runs (4 atoms): 38 s (2×2×2 k-mesh, 1,866 bands, 400 eV screening cutoff) and 64 s (384 k-points, 256 bands, 100 eV screening cutoff) on 16 vCPUs (Intel Xeon).", "r²SCAN+rVV10 single point with band energies, 2 runs (4 atoms, 288 k-points): 12 s (bands at 65 k-points) and 15 s (bands at 1 k-point) on 4 vCPUs (Intel Xeon).", "r²SCAN single point, 2 runs (4 atoms): 4 s (144 k-points) and 8 s (450 k-points) on 4 vCPUs (Intel Xeon 6975P-C).", "r²SCAN single point with band energies, 2 runs (4 atoms, 288 k-points): 8 s (bands at 4 k-points) and 15 s (bands at 173 k-points) on 4 vCPUs (Intel Xeon).", "r²SCAN+SOC single point with band energies (4 atoms, 196 k-points, with a search for the band edges over many further k-points): 5 s on 16 vCPUs (Intel Xeon).", "r²SCAN single point with band energies (4 atoms, 288 k-points, bands at 1 k-point): 8 s on 4 vCPUs (Intel Xeon).", "Together these used 43 vCPU-minutes."]}}